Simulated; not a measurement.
{"subject": "Segregation of Ti to the coincidence interface of Ir(111) with TiN(001)", "series": ["Guests at the coincidence interface of Ir(111) with TiN(001), in which the guest changes", "Ti at the interfaces of Ir (fcc), in which the other material or the faces that meet changes"], "method": "Plane-wave PAW r²SCAN, at a cutoff of 570 eV, with no spin–orbit coupling, zero-point energy or entropy. The periodic cell has 184 sites and one guest for every 1.02 nm² of the interface, 9.8 Å from its images. Its size is fixed, and its second interface, whose atoms are held, is 13.5 Å away across the Ir. The learned potential PET-MAD proposed forms at the interface from 47 starts. r²SCAN relaxed 8 of those forms, mostly the likeliest to be lowest. The perfect crystal, in a cell of 108 sites, was searched likewise. The starts had the guest both on sites and in holes, and an atom that it replaces goes to the perfect crystal. A guest beside a vacancy wasn't tried, and a large one may lie lower there. Nor was it tried on the sites of the TiN or inside that, where it may lie lower. Relaxations ran to 0.015 eV/Å, looser than the program's default, on 4 k-points with a Gaussian smearing of 0.25 eV. Each energy is a single point on 25 k-points, at a smearing of 0.15 eV, with a search for lower electronic states, extrapolated to no smearing. In those the program solves a few k-points and interpolates to the rest, which isn't its default, and the search's trials take a coarser mesh. The other cells' meshes are about as dense. The other methods are such single points on r²SCAN's lowest structures, scaled to their own volume of Ir: PBEsol (480 eV, lengths × 0.9959) and RPBE (480 eV, lengths × 1.011). Neighbours are an element's atoms up to 1.25 times as far as its nearest. A segregation energy is a form's energy less that of the guest's lowest form in the perfect crystal, so a negative one means that the interface binds it. Whether the guest would dissolve or precipitate isn't tested.", "known_errors": "In our tests on 6 cases at interfaces, twice the area moved the lowest segregation energy by 0.04 eV on average (8% of the mean size, and at most 0.11 eV), and the change in the work of separation by 0.07 eV on average (8% of the mean size, and at most 0.18 eV). Harder searches on other potentials found a form over 0.05 eV lower, in the bulk or at the interface, in none of 20 random cases, and on the faces in 4 of 20. None of those tests had a compound wire or SiO2. ", "lab_check": "Too few measurements could be compared to pass or fail our segregation energies at interfaces. Against the only one, a loosely measured enthalpy at Al's interface with Al₂O₃, r²SCAN bound the guest too weakly, by 57% of the measured size.", "clean_interface": {"method": "r²SCAN", "surface_cells_of_wire_and_partner": [16, 11], "angle_between_their_shortest_lattice_vectors_deg": 4.3, "wire_strain_percent": 0, "partner_principal_strains_percent": [3.6, 0.3], "wire_thickness_A": 13.5, "partner_thickness_A": 8.8, "wire_atoms_in_a_full_layer": 16, "wire_atoms_added_at_the_interface": 0, "wires_outer_layers": [{"atoms": 16, "spacing_from_the_partners_first_layer_A": 2.41}], "pairs_across_the_interface": {"Ir-N": {"shortest_A": 2.13, "within_2.54_A": {"pairs_per_nm2": 3.9, "mean_A": 2.17}}, "Ir-Ti": {"shortest_A": 2.52, "within_3.61_A": {"pairs_per_nm2": 42.0, "mean_A": 2.97}}}, "work_of_separation_J_m2": 2.15, "work_of_parting_one_layer_within_the_wire_J_m2": 4.03, "found_by": "learned potentials' searches over translations and the number of the wire's atoms, with the lowest forms relaxed in r²SCAN. The orientation and termination were chosen, and the interface was kept sharp."}, "in_the_perfect_crystal": [{"form": "in place of Ir", "r²SCAN": {"site_without_the_guest": {"neighbours": "12 Ir at a mean 2.72 Å", "Voronoi_volume_A3": 14.2}, "guest_to_neighbours_A": {"Ir": [2.7, 2.7, 2.7, 2.7, 2.7, 2.7, 2.7, 2.71, 2.71, 2.71, 2.71, 2.71]}, "guest_Voronoi_volume_A3": 14.0, "largest_move_of_the_host_A": 0.03, "guest_Bader_charge_e": 1.62, "guest_Hirshfeld_moment_muB": 0.0}, "PBEsol": {"guest_Hirshfeld_moment_muB": 0.0}, "RPBE": {"guest_Hirshfeld_moment_muB": 0.0}}], "at_the_interface": [{"form": "in place of Ir, 0.9 Å from the plane", "such_places_per_nm2": 0.98, "r²SCAN": {"site_without_the_guest": {"neighbours": "1 N at a mean 2.13 Å, 9 Ir at a mean 2.82 Å and 4 Ti at a mean 3.00 Å", "Voronoi_volume_A3": 14.7}, "guest_to_neighbours_A": {"N": [2.16], "Ir": [2.7, 2.73, 2.74, 2.77, 2.77, 2.78, 2.81, 2.81, 2.86]}, "guest_Voronoi_volume_A3": 14.4, "largest_move_of_the_host_A": 0.08, "guest_Bader_charge_e": 1.65, "guest_Hirshfeld_moment_muB": 0.0, "segregation_energy_eV": -0.18}, "PBEsol": {"guest_Hirshfeld_moment_muB": 0.0}, "RPBE": {"guest_Hirshfeld_moment_muB": 0.0}}, {"form": "in place of Ir, 0.9 Å from the plane", "such_places_per_nm2": 0.98, "r²SCAN": {"site_without_the_guest": {"neighbours": "1 N at a mean 2.13 Å, 9 Ir at a mean 2.82 Å and 4 Ti at a mean 3.00 Å", "Voronoi_volume_A3": 14.7}, "guest_to_neighbours_A": {"N": [2.16], "Ir": [2.7, 2.73, 2.73, 2.73, 2.78, 2.78, 2.83, 2.84, 2.85]}, "guest_Voronoi_volume_A3": 14.4, "largest_move_of_the_host_A": 0.08, "guest_Bader_charge_e": 1.65, "guest_Hirshfeld_moment_muB": 0.0, "segregation_energy_eV": -0.17}}, {"form": "in place of Ir, 3.4 Å from the plane", "such_places_per_nm2": 0.98, "r²SCAN": {"site_without_the_guest": {"neighbours": "12 Ir at a mean 2.75 Å", "Voronoi_volume_A3": 14.7}, "guest_to_neighbours_A": {"Ir": [2.6, 2.66, 2.7, 2.7, 2.7, 2.71, 2.73, 2.78, 2.81, 2.81, 2.83, 2.85]}, "guest_Voronoi_volume_A3": 14.5, "largest_move_of_the_host_A": 0.05, "guest_Bader_charge_e": 1.63, "guest_Hirshfeld_moment_muB": 0.0, "segregation_energy_eV": -0.14}}, {"form": "in place of Ir, 3.4 Å from the plane", "such_places_per_nm2": 0.98, "r²SCAN": {"site_without_the_guest": {"neighbours": "12 Ir at a mean 2.73 Å", "Voronoi_volume_A3": 14.3}, "guest_to_neighbours_A": {"Ir": [2.63, 2.64, 2.69, 2.7, 2.71, 2.72, 2.72, 2.73, 2.74, 2.76, 2.78, 2.79]}, "guest_Voronoi_volume_A3": 14.2, "largest_move_of_the_host_A": 0.06, "guest_Bader_charge_e": 1.63, "guest_Hirshfeld_moment_muB": 0.0, "segregation_energy_eV": -0.09}}, {"form": "in place of Ir, 3.5 Å from the plane (the tightest site)", "such_places_per_nm2": 0.98, "r²SCAN": {"site_without_the_guest": {"neighbours": "12 Ir at a mean 2.71 Å", "Voronoi_volume_A3": 14.1}, "guest_to_neighbours_A": {"Ir": [2.64, 2.65, 2.67, 2.68, 2.7, 2.7, 2.72, 2.72, 2.73, 2.73, 2.74, 2.75]}, "guest_Voronoi_volume_A3": 14.0, "largest_move_of_the_host_A": 0.05, "guest_Bader_charge_e": 1.62, "guest_Hirshfeld_moment_muB": 0.0, "segregation_energy_eV": -0.04}}, {"form": "in place of Ir, 3.3 Å from the plane (the roomiest site)", "such_places_per_nm2": 0.98, "r²SCAN": {"site_without_the_guest": {"neighbours": "12 Ir at a mean 2.76 Å", "Voronoi_volume_A3": 14.8}, "guest_to_neighbours_A": {"Ir": [2.63, 2.67, 2.68, 2.7, 2.71, 2.72, 2.75, 2.79, 2.8, 2.81, 2.83, 2.85]}, "guest_Voronoi_volume_A3": 14.6, "largest_move_of_the_host_A": 0.08, "guest_Bader_charge_e": 1.63, "guest_Hirshfeld_moment_muB": 0.0, "segregation_energy_eV": -0.02}}], "lowest_form": {"segregation_energy_eV": {"r²SCAN": -0.18, "PBEsol": -0.25, "RPBE": -0.23}, "agreement": "The methods agree on the sign. In r²SCAN, PBEsol and RPBE the interface binds the guest. They span 0.07 eV, or 28% of the largest."}, "cohesion": {"method": "The cell is parted between its two materials by 13 Å of vacuum, with a dipole correction, and relaxed. The change in the work of separation is the guest's energy on the faces less that in its lowest form at the interface (Rice and Wang's measure), so a positive one strengthens it and a negative one embrittles it. This is ideal brittle parting, with no plasticity, and it matters only as far as the guest gathers there. r²SCAN relaxed 4 of the potential's forms on the faces. The two materials stay joined at the cell's second interface.", "lab_check": "This sort missed its lab check, of the sign of a guest's effect on adhesion. With the guest in the lowest form that counted on either face, r²SCAN (in some cases r²SCAN+rVV10) had the right sign in 12 of 13 cases where it lowers a measured adhesion, and in 6 of 11 where it raises one (3 of 11 before we found values on oxides' faces unsound, and stopped counting them). With the guest kept on the wire's face those were 9 of 13 and 9 of 11. Most of the measurements are loose, and a bare face can be far more reactive than a real one.", "with_the_guest_on_the_face_of_the_wire": {"form": "in place of Ir, 2.1 Å beneath the outermost plane of the face of Ir", "r²SCAN": {"site_without_the_guest": {"neighbours": "12 Ir at a mean 2.71 Å", "Voronoi_volume_A3": 14.0}, "guest_to_neighbours_A": {"Ir": [2.61, 2.61, 2.61, 2.7, 2.7, 2.7, 2.7, 2.7, 2.71, 2.75, 2.76, 2.77]}, "guest_Voronoi_volume_A3": 13.8, "largest_move_of_the_host_A": 0.04, "guest_Bader_charge_e": 1.63, "guest_Hirshfeld_moment_muB": 0.0, "change_in_work_function_eV": -0.05, "segregation_energy_eV": -0.38}, "PBEsol": {"guest_Hirshfeld_moment_muB": 0.0}, "RPBE": {"guest_Hirshfeld_moment_muB": 0.0}, "change_in_work_of_separation_eV_per_guest": {"r²SCAN": -0.2, "PBEsol": -0.07, "RPBE": -0.11}, "at_this_coverage": {"r²SCAN": {"J_m2": -0.03, "percent_of_the_clean_work": -1.5}}, "agreement": "The methods agree on the sign. In r²SCAN, PBEsol and RPBE it lowers the work of separation of the interface. They span 0.13 eV, or 65% of the largest."}, "with_the_guest_on_the_face_of_the_other_material": {"form": "added, 1.5 Å beyond the outermost plane of the face of TiN", "r²SCAN": {"guest_to_neighbours_A": {"N": [1.96, 1.96], "Ti": [2.47, 2.47]}, "largest_move_of_the_host_A": 0.3, "guest_Bader_charge_e": 0.82, "guest_Hirshfeld_moment_muB": 0.32, "change_in_work_function_eV": -0.19, "segregation_energy_eV": 4.8}, "PBEsol": {"guest_Hirshfeld_moment_muB": 0.0}, "RPBE": {"guest_Hirshfeld_moment_muB": 0.0}, "change_in_work_of_separation_eV_per_guest": {"r²SCAN": 4.98, "PBEsol": 4.78, "RPBE": 4.62}, "at_this_coverage": {"r²SCAN": {"J_m2": 0.78, "percent_of_the_clean_work": 36.2}}, "agreement": "The methods agree on the sign. In r²SCAN, PBEsol and RPBE it raises the work of this parting, which isn't the easiest. They span 0.36 eV, or 7% of the largest."}}, "structure": {"about": "The lowest form at the interface, relaxed in r²SCAN, in Å, from the guest outwards. The interface is normal to z.", "cell": [[-2.719, 9.418, 0.0], [-10.875, 0.0, 0.0], [0.257, 1.397, 22.301]], "atoms": "Ti 0.00 0.00 0.00; N -0.08 0.05 2.16; Ir -1.39 2.31 0.06; Ir 1.40 2.33 -0.25; Ir 1.37 -2.37 0.12; Ir -1.30 0.77 -2.32; Ir -1.37 -2.40 -0.27; Ir -2.77 -0.06 -0.28; Ir 2.79 -0.03 -0.27; Ir 0.08 -1.58 -2.32; Ir 1.38 0.74 -2.40; Ti 2.07 -0.37 2.17; Ti -0.54 -2.10 2.19; Ti 0.30 2.22 2.15; Ti -2.26 0.53 2.16; N 1.62 -2.49 2.23; N 2.45 1.73 2.39; N -1.81 2.63 2.19; Ir 0.05 3.11 -2.38; N -2.61 -1.64 2.46; Ir -2.67 -1.59 -2.49; Ir 2.75 -1.59 -2.45; Ti -0.10 0.09 4.31; Ir 0.10 4.64 0.03; Ir -4.02 -2.39 -0.31; Ir 4.08 2.32 -0.33; Ir -4.10 2.32 -0.29; N 2.01 -0.37 4.30; Ir -2.67 3.12 -2.43; Ir 4.15 -2.37 -0.29; Ir 1.43 -3.95 -2.33; Ir -4.03 0.76 -2.52; N 0.27 2.21 4.29; Ir -1.30 -3.93 -2.49; N -0.48 -2.05 4.38; Ir -1.29 -0.80 -4.62; N 4.15 -0.80 2.42; Ir 2.75 3.14 -2.52; Ir 4.10 0.78 -2.53; N -2.20 0.51 4.33; N -0.91 -4.14 2.41; Ir 0.04 1.54 -4.63; Ir 1.39 -0.81 -4.64; N 0.61 4.37 2.17; N -4.30 0.89 2.43; Ti 4.53 1.25 1.97; Ti -2.97 -3.67 1.99; Ti 2.85 3.77 2.10; Ti -4.66 -1.20 1.97; Ti 1.60 -2.48 4.30; Ti 2.39 1.77 4.32; Ti 3.82 -3.01 2.13; Ti -2.58 -1.60 4.40; Ti -1.84 2.64 4.33; Ir -5.41 -0.02 -0.31; Ir -2.73 4.68 -0.23; Ir 2.79 4.68 -0.30; Ti -1.53 4.80 2.13; Ti -4.02 3.21 2.13; Ir -2.67 1.56 -4.67; Ir 0.07 -3.17 -4.65; Ir 2.74 1.56 -4.71; Ti 4.14 -0.82 4.34; Ti 0.63 4.35 4.30; Ti -0.87 -4.21 4.40; Ir -4.03 -3.95 -2.52; Ir -1.30 3.90 -4.62; Ir 4.11 -3.93 -2.46; Ti -4.30 0.97 4.35; Ir 5.48 -1.58 -2.53; Ir -4.02 -0.81 -4.70; Ir -2.66 -3.16 -4.68; Ir 1.37 3.91 -4.67; Ir 2.75 -3.17 -4.66; Ir 4.09 -0.81 -4.69; N 3.73 -2.93 4.29; N 2.75 3.92 4.29; N 4.49 1.35 4.41; N -0.09 0.09 6.48; N -2.95 -3.78 4.45; N -4.66 -1.22 4.45; N -3.93 3.08 4.33; N -1.47 4.79 4.31; Ir -5.40 3.10 -2.53; Ti 1.98 -0.31 6.43; Ti 0.28 2.25 6.41; Ti -2.16 0.54 6.46; Ti -0.48 -2.06 6.53; Ir 0.06 -0.02 -6.87; N 1.62 -2.49 6.43; N 2.38 1.78 6.49; Ir -5.39 4.67 -0.31; N 5.84 -3.33 2.42; N -1.81 2.66 6.46; N -2.57 -1.64 6.58; Ir -4.02 3.90 -4.67; Ir -5.39 1.54 -4.72; Ir -2.65 -0.03 -6.85; Ir -1.28 -2.37 -6.84; N -6.02 3.49 2.40; Ir -1.29 2.34 -6.87; Ir 4.12 3.90 -4.71; Ir 1.40 2.33 -6.94; Ir 2.76 -0.03 -6.93; Ir 1.42 -2.39 -6.93; N 4.12 -0.78 6.49; N 0.63 4.36 6.43; N -0.85 -4.18 6.56; Ir 5.46 -3.16 -4.69; N -4.31 0.93 6.54; Ti 3.73 -2.95 6.40; Ti 2.74 3.87 6.44; Ti 4.47 1.34 6.52; Ti 5.89 -3.38 4.33; Ti -4.67 -1.19 6.55; Ti -1.46 4.78 6.43; Ti -2.94 -3.77 6.60; Ti -3.95 3.08 6.48; Ti -6.03 3.50 4.36; Ir -4.02 2.33 -6.87; Ir 0.08 -4.73 -6.85; Ir -4.05 -2.39 -6.88; Ir 4.10 2.33 -6.89; Ir 4.11 -2.39 -6.93; N 2.02 -0.36 8.37; Ti 0.01 0.08 8.69; N -2.19 0.53 8.46; Ir -5.41 -0.04 -6.89; Ir -2.67 -4.74 -6.88; Ir 2.77 -4.74 -6.94; N 0.29 2.28 8.56; N -0.41 -1.97 8.65; Ti 1.70 -2.43 8.63; Ir -1.30 0.77 -9.05; Ti 2.34 1.81 8.70; Ti -2.61 -1.42 8.70; Ti -1.75 2.56 8.67; Ir 0.03 -1.61 -9.11; Ir 1.40 0.75 -9.13; N 5.83 -3.35 6.49; Ir -2.65 -1.61 -9.00; N -6.04 3.48 6.53; Ti 4.06 -0.87 8.62; N 3.71 -2.92 8.33; N 2.69 3.93 8.37; Ir 2.78 -1.60 -9.15; Ir 0.03 3.09 -9.21; Ti 0.65 4.43 8.62; N 4.45 1.28 8.61; Ti -4.35 1.09 8.70; N -3.91 3.08 8.47; Ir -4.01 0.74 -9.01; N -4.70 -1.27 8.62; Ir -2.66 3.13 -9.03; Ir -1.29 -3.95 -9.02; N -1.44 4.83 8.58; N -3.03 -3.87 8.67; Ir 5.46 -4.73 -6.91; Ir 4.13 0.77 -9.10; Ir 2.78 3.14 -9.14; Ir 1.38 -3.97 -9.20; Ti -3.47 5.06 8.67; Ir -4.04 -3.96 -9.11; Ir 5.47 -1.59 -9.14; Ir 4.14 -3.94 -9.16; Ir 0.27 -1.77 10.76; Ti 5.73 -3.43 8.63; Ir -5.39 3.10 -9.05; Ir -1.06 0.59 11.04; Ir 1.68 0.61 10.98; Ir 0.35 2.92 10.76; Ti -6.15 3.50 8.71; Ir -2.38 -1.77 11.13; Ir 3.05 -1.74 10.98; Ir 4.40 0.64 10.74; Ir -3.72 0.59 11.10; Ir -2.40 2.94 11.10; Ir 3.09 2.95 11.00; Ir -1.02 5.28 10.72; Ir 5.76 -1.74 10.69; Ir 1.73 5.31 10.98; Ir -5.08 2.94 11.05; Ir -3.75 5.29 11.13; Ir -6.41 5.30 10.74"}, "run_times": ["relaxations with the learned potential PET-MAD, which propose the guest's sites, 3 runs (108 to 184 atoms): 176 to 218 s each on 16 vCPUs (AMD EPYC, Intel Xeon).", "r²SCAN relaxation, 4 runs (108 to 109 atoms): 135 to 568 s each on 8 vCPUs (AMD EPYC).", "r²SCAN single point, with a search for lower electronic states, in the DFT code, 7 runs (108 to 184 atoms): 302 to 5,499 s each on 16 vCPUs (AMD EPYC, Intel Xeon, Intel Xeon 6975P-C).", "r²SCAN single point, with a search for lower electronic states, in the DFT code, 3 runs (108 to 184 atoms): 42 to 91 s each on one H200.", "PBEsol stresses of the perfect crystal, for its lattice, in the DFT code (1 atoms): 5 s on 16 vCPUs (AMD EPYC).", "PBEsol single point, with a search for lower electronic states, in the DFT code, 2 runs (108 to 184 atoms): 157 to 777 s each on 16 vCPUs (AMD EPYC, Intel Xeon).", "PBEsol single point, with a search for lower electronic states, in the DFT code, 3 runs (108 to 184 atoms): 21 to 39 s each on one H200.", "RPBE stresses of the perfect crystal, for its lattice, in the DFT code (1 atoms): 5 s on 16 vCPUs (AMD EPYC).", "RPBE single point, with a search for lower electronic states, in the DFT code, 2 runs (108 to 184 atoms): 113 to 1,007 s each on 16 vCPUs (AMD EPYC, Intel Xeon).", "RPBE single point, with a search for lower electronic states, in the DFT code, 3 runs (108 to 184 atoms): 22 to 41 s each on one H200.", "r²SCAN relaxation, 2 runs (184 atoms): 15 to 22 s each on one H200.", "r²SCAN relaxation, 14 runs (184 to 185 atoms): 420 to 2,062 s each on 16 vCPUs (AMD EPYC, AMD EPYC 9755, Intel Xeon, Intel Xeon 6975P-C, Intel Xeon Platinum 8124M, Intel Xeon Platinum 8375C).", "r²SCAN single point, with a search for lower electronic states, in the DFT code, 3 runs (184 to 185 atoms): 108 to 271 s each on one H100.", "PBEsol single point, with a search for lower electronic states, in the DFT code, 3 runs (184 to 185 atoms): 40 to 43 s each on one H100.", "RPBE single point, with a search for lower electronic states, in the DFT code, 3 runs (184 to 185 atoms): 43 to 51 s each on one H100."]}